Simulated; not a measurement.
{"material": "amorphous Si₅₈Sr₃₅Ba₇ oxide", "nominal_atomic_percent": {"Ba": 2.71, "O": 61.24, "Si": 22.48, "Sr": 13.57}, "how_its_cells_were_made": "The learned potential PET-MAD-S 1.6 cooled 6 melts of about 99 atoms (starting temperature 3700 to 4300 K) at 82 to 95 K/ps, with its pressure corrected to DFT's, to 45% of their starting temperature, and then to 300 K in a few ps. VASP, in r²SCAN+rVV10 without spin, then relaxed each glass's atoms and volume at 0 K. Springs kept the hot anions from pairing. So fast a quench leaves more disorder than a real glass has, and the composition may really crystallise or unmix.", "cell": "Number 1 of 6. One cell's values scatter about the glass's.", "atoms_in_the_cell": {"Ba": 3, "O": 60, "Si": 22, "Sr": 13}, "structure": {"method": "A learned potential's quench, last relaxed in r²SCAN+rVV10 by our DFT code.", "cubic_cell_side_angstrom": 11.506, "positions_angstrom": {"Ba": [[4.13, 6.02, 2.91], [8.84, 5.9, 6.89], [0.03, 6.04, 1.0]], "O": [[11.24, 11.49, 9.17], [5.97, 1.44, 3.92], [10.97, 8.44, 1.59], [9.13, 9.09, 10.65], [0.34, 10.09, 6.83], [7.8, 7.7, 8.75], [9.32, 1.19, 3.24], [5.36, 8.82, 8.8], [3.51, 3.23, 4.27], [7.48, 6.0, 0.15], [6.35, 4.75, 2.26], [6.73, 2.36, 9.11], [11.13, 5.78, 3.69], [1.85, 10.05, 8.95], [3.31, 8.28, 1.86], [2.39, 4.94, 1.27], [7.85, 4.73, 9.35], [0.56, 10.09, 3.53], [1.73, 0.79, 7.56], [6.49, 10.87, 7.63], [10.43, 7.98, 8.66], [7.02, 2.03, 0.27], [2.38, 0.71, 10.34], [4.26, 11.12, 8.87], [9.32, 2.5, 9.52], [11.33, 6.02, 6.39], [2.69, 3.19, 6.75], [10.52, 10.98, 1.49], [8.91, 9.98, 3.38], [3.34, 6.72, 7.7], [6.7, 7.36, 2.3], [5.76, 6.42, 9.72], [5.68, 4.14, 10.75], [4.42, 0.02, 5.54], [1.48, 2.76, 2.68], [5.16, 10.45, 3.22], [3.39, 0.83, 3.23], [1.9, 7.72, 11.08], [8.4, 0.45, 6.37], [0.47, 3.48, 0.28], [7.96, 11.22, 1.36], [1.88, 5.09, 4.92], [8.83, 10.2, 8.43], [8.98, 4.29, 4.37], [4.36, 7.66, 5.22], [3.51, 9.88, 11.09], [1.2, 7.64, 4.93], [6.48, 10.73, 10.32], [4.73, 1.68, 10.58], [0.07, 2.69, 7.02], [8.16, 3.33, 7.13], [2.68, 3.32, 9.73], [5.95, 6.8, 7.13], [8.92, 7.0, 4.55], [8.11, 9.23, 6.18], [8.92, 5.81, 2.19], [1.43, 9.98, 1.0], [4.37, 5.1, 5.86], [2.97, 2.43, 0.7], [1.51, 1.64, 5.01]], "Si": [[6.09, 2.54, 10.61], [2.58, 8.84, 0.57], [3.17, 2.12, 10.64], [3.07, 4.18, 5.53], [3.02, 10.8, 9.82], [1.47, 2.08, 6.59], [9.15, 11.31, 2.48], [5.72, 10.41, 8.97], [8.03, 10.57, 7.04], [0.61, 6.15, 5.0], [1.78, 3.43, 1.21], [9.07, 8.71, 9.09], [4.82, 0.32, 4.03], [8.14, 3.17, 8.72], [0.77, 11.04, 8.02], [2.46, 2.06, 3.75], [6.21, 7.5, 8.57], [7.28, 5.95, 1.81], [6.77, 5.31, 10.4], [4.4, 6.66, 6.48], [9.44, 5.7, 3.78], [0.12, 9.86, 2.04]], "Sr": [[7.54, 2.69, 2.63], [2.81, 9.5, 4.21], [8.69, 0.27, 10.54], [9.79, 2.2, 5.46], [6.68, 8.79, 4.36], [1.13, 7.83, 7.49], [11.48, 9.43, 10.59], [10.4, 9.1, 5.04], [6.09, 1.57, 6.49], [3.29, 5.64, 10.1], [0.2, 2.41, 9.53], [8.53, 8.68, 1.35], [5.56, 11.38, 0.97]]}}, "density": {"method": "The volume that VASP's r²SCAN+rVV10 gave after the learned potential's quench.", "known_error": "It was 4% from the measured density (root mean square) in 45 oxide glasses and dense films.", "g_per_cm3": 3.41}, "thermal_conductivity": {"method": "Calculated by the harmonic theory of Allen and Feldman, in r²SCAN+rVV10 without spin, by our plane-wave PAW DFT code. That relaxed the cell's atoms again at its volume, to 0.003 eV/Å, and found its force constants by perturbation theory, at 500 eV and Γ. They were interpolated to 4×4×4 wavevectors, with the long-ranged forces of the Born charges. A mode's diffusivity sums its couplings to the others by the heat flux, and we gave that sum's delta function a Gaussian's standard deviation of 1.2 meV, which is four spacings of the lower half of the modes. The modes have Bose–Einstein statistics, and the structure is frozen at every temperature. Anharmonicity, the long free paths of sound waves, any electrons' heat and a film's interfaces are left out.", "known_error": "It usually reads low, and it failed its check on films. For about 55 bulk oxide glasses at room temperature, it gave a median 0.8 of the measured value, and 0.65 to 1.1 for eight in ten. About a quarter of those were measured as diffusivities, which we multiplied by our own heat capacities. For 19 oxide and nitride films the median was 0.8 too, but that range was 0.5 to 1.6, and it predicted the changes between one laboratory's films no better than assuming none. In–Zn and In–Ga–Zn oxides read 0.45 to 0.75, and no oxide of Hf or Zr could be checked. Other temperatures are nearly unchecked, and the cold values can be much lower still, as Si₃N₄'s was at 100 K.", "at_300_k_w_per_m_k": 0.546, "along_x_y_and_z_at_300_k_w_per_m_k": [0.535, 0.532, 0.57], "by_temperature_w_per_m_k": {"100 K": 0.333, "150 K": 0.419, "200 K": 0.475, "250 K": 0.516, "300 K": 0.546, "400 K": 0.588, "500 K": 0.615, "600 K": 0.633}}, "dielectric_response": {"method": "Perturbation theory in r²SCAN+rVV10 by our DFT code, on a shifted 2×2×2 mesh, with the ions' part from the harmonic modes at Γ. One soft mode can dominate that part in a cell.", "known_error": "These weren't themselves checked against measurements. In 356 oxide cells both constants were a median 2% above those of a method in VASP, whose static constant erred by about 25% against measured oxides. That one was 1.6 to 1.8 times too high for five of nine films with much La or Zr, and only 0.4 to 0.6 of the four highest measured constants, those of Nb₂O₅, SrTa₂O₆, LaLuO₃ and a bismuth borate.", "electronic_dielectric_constant": 2.57, "static_dielectric_constant": 7.97, "mean_born_charges_e": {"Ba": 2.57, "O": -1.75, "Si": 3.01, "Sr": 2.4}}, "run_times": ["r²SCAN+rVV10 relaxation, perturbation theory with a field and Allen–Feldman sums in our DFT code (98 atoms): 449 s on 16 vCPUs (AMD EPYC)."]}